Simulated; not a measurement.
{"formula": "Ag2VO2(AsO4)", "space_group": "P-1", "property": "point defect", "of": {"defect": "N on O's site", "site": ["O", "2i", 0.3963, 0.6191, 0.3075]}, "method": {"name": "r²SCAN supercell at one k-point, searched from several starting structures in PBEsol, corrected for its size, and set against HSE06's band edges", "program": "VASP 6.6.1, with our DFT code for the band edges and the permittivity, and pydefect 0.10.1 for the correction", "known_error": "Twenty-four acceptors' levels were 0.26 eV from measured ones on average, and mostly too deep; formation energies were 0.5 eV off for Schottky and Frenkel pairs, nearly all in halides, and a like calculation of neutral oxygen vacancies was 0.8 eV off."}, "notes": ["N₂ and O₂ are taken as no richer than at 1000 K and 1 bar, and all else is at 0 K.", "Each charge's spin was chosen at a k-point that splits degenerate levels, and in PBEsol unless another came close there, so a higher one may be the true one. Only the nearest neighbours are listed, so longer bonds may be left out. In such a compound of V, HSE06's gap may be too wide as well as too narrow, and the levels' depths err with it. The edges' error also passes into the formation energies of charged states, and of those with a shallow or localised carrier.", "The remaining notes are on the crystal's structure and ground state.", "r²SCAN puts Cu's and Ag's filled d levels too high, so such a compound's gap is typically 0.8 to 1.5 eV too narrow, and can close."], "caution": "Some of these results are doubtful; see the notes after them.", "structure": {"cell": {"a": 6.424, "b": 6.376, "c": 7.098, "alpha": 92.69, "beta": 115.85, "gamma": 89.47}, "sites": [["Ag", "2i", 0.1098, 0.3851, 0.2106], ["Ag", "2i", 0.3136, 0.5956, 0.6514], ["V", "2i", 0.1196, 0.08, 0.7296], ["As", "2i", 0.3461, 0.8504, 0.1906], ["O", "2i", 0.0022, 0.7952, 0.4999], ["O", "2i", 0.1653, 0.9966, 0.2579], ["O", "2i", 0.2103, 0.2685, 0.9083], ["O", "2i", 0.2259, 0.8114, 0.926], ["O", "2i", 0.3963, 0.6191, 0.3075], ["O", "2i", 0.4075, 0.0053, 0.7201]], "relaxed_in": "r²SCAN", "starting_structure": "a calculated one from the Materials Project"}, "values": {"host_band_gap_eV": 2.91, "stable_charges": null, "transition_levels": [{"charges": "+1/0", "above_valence_band_eV": null, "below_conduction_band_eV": null}, {"charges": "0/-1", "above_valence_band_eV": null, "below_conduction_band_eV": null}], "formation_energy_with_fermi_level_at_valence_band_top_eV": {"+1": null, "0": null, "-1": 5.11}, "formation_energy_with_fermi_level_in_mid_gap_eV": null, "growth_for_these_energies": {"favours_the_defect": "most", "chemical_potentials_from_elements_at_0_K_eV": {"N": -1.03, "O": -1.12}, "in_equilibrium_with": ["elemental Ag", "N₂ gas at 1000 K and 1 bar", "solid AgAsO₃ from the Materials Project", "solid Ag₃AsO₄ (structure by analogy)"]}, "unpaired_electrons": {"+1": null, "0": 1, "-1": 0}}, "ground_state": {"method": "r²SCAN", "program": "our DFT code", "energy_above_hull_meV_per_atom": 1, "magnetic_order": "none"}, "notes_on_the_results": {"notes": ["Charges from +1 to −1 were calculated, in a supercell of 100 atoms whose images lie 9.8 Å apart. There, at one mean-value k-point, away from Γ, VASP relaxed eleven defect structures with PBEsol, and then, with r²SCAN, the best at each charge that the defect held. A relaxation stops, often at its first step in the second functional, once it is predicted to gain under 4 meV more in the first or 8 meV in the second, and that gain is counted. One that runs out of steps may have up to 50 meV left. The size correction (after Kumagai and Oba) uses a static permittivity of 9 to 27 by axis. Of three sites it is on the one that is lowest at a charge of −1, by 0.33 and 0.38 eV in PBEsol. Its other charges were started only there, and on another site its levels may differ. Of the six sites that O has, only three were calculated.", "Aligned by the mean electrostatic potential, HSE06's valence-band top lies 0.77 eV below r²SCAN's, and its conduction-band bottom 0.49 eV above r²SCAN's, whose gap is 1.65 eV with the supercell's settings. Unless it is said below, a deep level stays put while those edges move, so its depth changes by that edge's shift.", "At a charge of −1, it has 1 As at 1.72 Å and 3 Ag at 2.12 to 2.35 Å, where O had 1 As at 1.68 Å and 2 Ag at 2.22 Å. At a charge of 0, with one unpaired electron and 59% of the atoms' spin on one N and one Ag, it has 1 As at 1.78 Å and 3 Ag at 2.11 to 2.28 Å, where O had 1 As at 1.68 Å and 2 Ag at 2.22 Å. At a charge of +1, with two unpaired electrons and 55% of the atoms' spin on one N and two Ag, it has 1 As at 1.82 Å and 3 Ag at 2.09 to 2.29 Å, where O had 1 As at 1.68 Å and 2 Ag at 2.22 Å.", "The following capture's numbers are only for information, and aren't settled, since the energy of one of its two charges isn't. At a charge of −1 the defect can capture a hole from the valence-band top, which frees 1.54 eV. The atoms then move, by 3.3 amu^½ Å in mass-weighted distance, and give 0.43 eV to phonons, so the emission peaks at 1.10 eV. Of that relaxation, 0.23 eV is the correction for the cell's size, mostly for the ions' polarisation beyond it. The motion and its forces are only those within the cell. By the forces that set off that motion, the phonons' mean energy is 66 meV. That makes the band 0.40 eV wide at half its height in the cold, and 0.43 eV at 300 K. The classical barrier to capture and the Huang–Rhys factor are too sensitive to the small forces that were left on the initial structure to be given. Any error in HSE06's gap passes into these energies. Stiff modes rule the phonons' mean energy, and far softer ones the atoms' motion, so a Huang–Rhys factor made from that energy couldn't be trusted. The hole is taken from its band's edge, though by this method it first traps itself in this crystal, by 0.36 eV, which would lower the zero-phonon line by as much. In our tests in GaN, this method's emission peaks were 0.15 to 0.9 eV too low.", "This method gives each carrier all of its band edge's move from r²SCAN to HSE06, or none of it, though a carrier may really take a part. Carriers that several atoms near the defect share are given none, which may leave the calculated state too low at a charge of +1 and 0. So the energy at a charge of +1 or 0 turns on that, and isn't settled. That leaves the list of stable charges and the levels (+1/0) and (0/−1) unsettled.", "These numbers aren't settled, and are only for information. In mid-gap the formation energy came out at 3.57 eV.", "With two or more holes, this defect may have a lower structure than the search found, since the atoms around it can then bond or move in more ways than were tried. So the values that this is likeliest to change aren't given, and the others are for the structures that were found.", "The remaining notes are on the crystal's structure and ground state.", "The crystal's relaxation moved far from the starting structure."]}, "run_times": {"this_property": ["Our DFT code, r²SCAN single point (20 atoms, 36 k-points): 11 s on 4 vCPUs (AMD EPYC).", "Our DFT code, HSE06 single point with band energies (20 atoms, 36 k-points, bands at 8 k-points): 3.4 min on 16 vCPUs (AMD EPYC).", "Our DFT code, r²SCAN single point with band energies (20 atoms, 72 k-points, bands at 4 k-points): 10 s on 16 vCPUs (AMD EPYC).", "Our DFT code, r²SCAN DFPT Γ-point phonons, permittivity and Born charges with their ground state (20 atoms, 72 k-points, further k-points of its own for the field's response): 2.2 min on 16 vCPUs (AMD EPYC).", "Our DFT code, r²SCAN DFPT Γ-point phonons with their ground state (20 atoms, 240 k-points): 4.2 min on 16 vCPUs (AMD EPYC).", "pydefect, finite-size charge corrections, 18 runs: 2 to 5 s each on 4 vCPUs (AMD EPYC), summing to 54 s.", "Its runs, timed or not, include those on the perfect crystal, and any on an element, but not those behind its hull of competing phases."]}}